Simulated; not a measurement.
{"formula": "Y8Si3Te4Se", "space_group": "R-3m", "property": "relaxed structure and formation energy", "method": {"name": "r²SCAN+rVV10", "program": "dft"}, "notes": ["A learned potential took the relaxation's first steps, and DFT finished it. No distortion of lower symmetry was looked for, except any that an order of spins or orbitals brings, so the crystal may be unstable against one.", "The values with spin–orbit coupling rest on a further run, with no atom moved. All the others leave it out.", "The hull is built from a list of measured and predicted phases of these elements, in the same method. Most of those were relaxed by a learned potential and then loosely by DFT, which in a few left the potential's cell as it was.", "In our tests the cohesive energies of 22 transition metals missed by 0.4 eV per atom on average, and a compound carries its elements' errors in proportion.", "The states at the Fermi level are averaged over about 0.1 eV.", "A label such as Y1 counts that element's sites, in the structure's order.", "The formation energy is relative to hcp Y (ferromagnetic in r²SCAN+rVV10, unlike the real metal; the moments lower that metal by about 40 meV per Y atom), diamond Si, trigonal Te and trigonal Se.", "Our list of phases has no other structure of this formula, so none was compared."], "values": {"formation_energy_eV_per_atom": -1.488, "energy_above_hull_meV_per_atom": 0, "cohesive_energy_eV_per_atom": 5.36, "band_gap_eV": 0.0, "states_at_fermi_level_per_eV_per_atom": 0.27, "unenhanced_sommerfeld_coefficient_mJ_per_K2_per_mol_of_atoms": 0.63, "density_g_per_cm3": 5.33, "volume_Å3_per_atom": 26.97, "magnetic_order": "none", "formation_energy_with_spin_orbit_eV_per_atom": -1.483, "band_gap_with_spin_orbit_eV": 0.0, "states_at_fermi_level_with_spin_orbit_per_eV_per_atom": 0.27, "dimensions_of_bonding": 3, "is_polar": false, "nearest_neighbours_Å": {"Y–Si": 2.85, "Y–Se": 2.93, "Y–Te": 3.08}, "neighbours": {"Y1": "3 Si at 2.88 Å and 3 Te at 3.13 Å", "Y2": "2 Si at 2.85 Å, 1 Se at 2.93 Å and 3 Te (1 at 3.08 and 2 at 3.16 Å)", "Si": "6 Y (4 at 2.85 and 2 at 2.88 Å) [octahedron, angles 86 to 94°]", "Te1": "6 Y at 3.08 Å [TeY₆ octahedron, angles 83 to 97°]", "Te2": "6 Y (2 at 3.13 and 4 at 3.16 Å) [TeY₆ octahedron, angles 84 to 96°]", "Se": "6 Y at 2.93 Å [SeY₆ octahedron, angles 85 to 95°]"}, "shortest_distances_of_other_pairs_Å": {"Y–Y": 3.89}, "lowest_mixture_of_other_formulas": [{"formula": "Y3SiTe2", "space_group": "Fddd", "share_of_atoms": 0.75, "formation_energy_eV_per_atom": -1.46, "structure_is_by_analogy": true}, {"formula": "Y3SiSe2", "space_group": "Immm", "share_of_atoms": 0.188, "formation_energy_eV_per_atom": -1.775, "structure_is_by_analogy": true}, {"formula": "YSi", "space_group": "Cmcm", "share_of_atoms": 0.062, "formation_energy_eV_per_atom": -0.925, "structure_is_from": "the Materials Project"}], "energy_above_that_mixture_meV_per_atom": -2}, "structure": {"cell": {"a": 8.407, "c": 21.151}, "sites": [["Y", "6c", 0, 0, 0.2399], ["Y", "18h", 0.1621, 0.8379, 0.0936], ["Si", "9d", 0.5, 0, 0.5], ["Te", "3a", 0, 0, 0], ["Te", "9e", 0.5, 0, 0], ["Se", "3b", 0, 0, 0.5]], "relaxed_in": "r²SCAN+rVV10", "before_relaxation": {"source": "a calculated one from the Alexandria database", "space_group": "R-3m", "cell": {"a": 8.44, "c": 21.224}, "sites": [["Y", "6c", 0, 0, 0.2398], ["Y", "18h", 0.162, 0.838, 0.0936], ["Si", "9d", 0.5, 0, 0.5], ["Te", "3a", 0, 0, 0], ["Te", "9e", 0.5, 0, 0], ["Se", "3b", 0, 0, 0.5]]}}, "notes_on_the_results": {"notes": ["Through its 3 Te, Y1 shares edges with 3 Y, and corners with 9 Y (Y–Te–Y 84 to 180°). Through its 3 Te and 1 Se, Y2 shares edges with 5 Y, and corners with 10 Y (Y–Se/Te–Y 83 to 180°). That count leaves out Si.", "The relaxed crystal is itself among the listed phases, one from Alexandria.", "No lower state came from starting with parallel spins."], "on_the_method": {"known_error": "On compounds with a large volume per atom in our tests, it missed measured formation enthalpies by 0.06 eV per atom and volumes by 1.7% on average. Its competing phases and elements may have used any of our builds. Put on one zero, their energies agreed within 0.13 meV per atom in nine of ten, but about one magnetic run in fifty ended in another state."}}, "run_times": {"relaxation_and_ground_state": ["The learned potential PET-MAD, first guess at the structure, which DFT may not use (16 atoms): 13 s on 4 vCPUs (AMD EPYC).", "r²SCAN+rVV10 single point, 2 runs (16 atoms): 15 s (108 k-points, light settings) and 22 s (3×3×3 k-mesh, spin-polarised) on 4 vCPUs (AMD EPYC).", "r²SCAN+rVV10 single point, 3 runs (16 atoms): from 9 s (108 k-points, spin-polarised, light settings) to 21 s (8×8×8 k-mesh) on 16 vCPUs (AMD EPYC), summing to 41 s.", "r²SCAN+rVV10 relaxation (16 atoms, 108 k-points, 5 steps): 14 s on 16 vCPUs (AMD EPYC).", "r²SCAN+rVV10 single point with band energies (16 atoms, 5×5×5 k-mesh, bands at 65 k-points): 11 s on 16 vCPUs (AMD EPYC).", "r²SCAN+rVV10 single point with density of states (16 atoms, 50 k-points, 400-point k-mesh for the density of states): 13 s on 16 vCPUs (AMD EPYC).", "r²SCAN+rVV10+SOC single point with density of states (16 atoms, 50 k-points, 400-point k-mesh for the density of states): 38 s on 16 vCPUs (AMD EPYC).", "Together these used 35 vCPU-minutes."]}}